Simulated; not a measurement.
{"formula": "CsIn3F10", "space_group": "Pmma", "property": "orbital make-up of the electronic states", "method": {"name": "r²SCAN, with Löwdin's projections of the states", "program": "our DFT code", "known_error": "In our tests on 61 crystals, our DFT code and VASP agreed within 0.05 eV on a centre and 1 point on a share nine times in ten, but another choice of orbitals often changes a share by 10 to 60% of itself, and typically moves a centre by 0.1 eV, or by 0.3 for an early metal's d and 0.7 for a metal's p."}, "notes": ["Our DFT code projects the states on free atoms' orbitals, made orthogonal by Löwdin's method, and our own script averages over energy, so counts and shares are approximate.", "A shell's centre is the mean energy of the middle 80% of its filled states, over all its element's atoms, and its marks are the means around their 10% and 90% points. Its count includes its share of the bonds, so a formally empty shell has one too.", "What a shell has below the lowest energy that is counted, as in the 2s bands of N, O and F, is left out, so its count can be short.", "Energies are from the valence-band top, and states are counted down to −12 eV, or −17 for Cs 5p and In 5s. A shell may have gaps between its marks, so its centre is a mean and needn't be a level. Weight in a distant band can pull a mark far out, and the centre too.", "The shares of the highest filled and the lowest empty state are means over any states that are degenerate with them. Those within 0.3 eV can differ, since a flatter band nearby can outweigh that state.", "The rest of the states lies in shells that aren't named, such as most elements' outer s, or in no orbital, as between the atoms. Most metals' empty p shells aren't projected on, so their neighbours' counts and shares take in part of that weight.", "The empty d shell of Cs isn't projected on, so the other atoms' shares take in part of that weight.", "These states are calculated without spin–orbit coupling, which would split Cs 5p and In 5p.", "The remaining notes are on the crystal's structure and ground state.", "The gap of a halide in r²SCAN is typically 25 to 35% too narrow, by our tests."], "structure": {"cell": {"a": 8.142, "b": 7.778, "c": 6.822}, "sites": [["Cs", "2e", 0.25, 0, 0.0219], ["In", "2b", 0, 0.5, 0], ["In", "4h", 0, 0.2302, 0.5], ["F", "2d", 0, 0.5, 0.5], ["F", "2f", 0.25, 0.5, 0.075], ["F", "4i", 0.0286, 0, 0.6737], ["F", "4k", 0.25, 0.2207, 0.4334], ["F", "8l", 0.0445, 0.3023, 0.8032]], "relaxed_in": "r²SCAN", "starting_structure": "a calculated one from the Materials Cloud three-dimensional crystals database, as copied in the data set Massive Atomic Diversity"}, "values": {"filled_shells": {"Cs 5p": {"electrons_per_atom": 5.9, "centre_eV": -4.01, "lower_mark_eV": -4.4, "upper_mark_eV": -2.4}, "In 5s": {"electrons_per_atom": 0.4, "centre_eV": -4.39, "lower_mark_eV": -5.1, "upper_mark_eV": -2.8}, "In 5p": {"electrons_per_atom": 0.5, "centre_eV": -2.65, "lower_mark_eV": -4.1, "upper_mark_eV": -1.5}, "F 2p": {"electrons_per_atom": 5.7, "centre_eV": -1.48, "lower_mark_eV": -3.7, "upper_mark_eV": -0.4}}, "shares_within_0.3_eV_of_the_valence_band_top_percent": {"F 2p": 97, "the rest": 2}, "shares_within_0.3_eV_of_the_conduction_band_bottom_percent": {"In 5s": 58, "F 2p": 8, "In 5p": 2, "the rest": 32}, "shares_of_the_highest_filled_state_percent": {"F 2p": 99, "the rest": 1}, "shares_of_the_lowest_empty_state_percent": {"In 5s": 58, "F 2p": 6, "In 5p": 1, "the rest": 35}}, "ground_state": {"method": "r²SCAN", "program": "our DFT code", "energy_above_hull_meV_per_atom": 0, "magnetic_order": "none"}, "notes_on_the_results": {"notes": ["The highest energy at which Cs 5p holds most of the states is −3.93 eV, with no empty range between that and the next filled states."]}, "run_times": {"this_property": ["Our DFT code, r²SCAN single point with density of states (28 atoms, 48 k-points, 392-point k-mesh for the density of states): 36 s on 16 vCPUs (AMD EPYC)."]}}